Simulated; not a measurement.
{"formula": "TiSnSe3", "space_group": "Pnma", "property": "orbital make-up of the electronic states", "method": {"name": "r²SCAN+rVV10, with Löwdin's projections of the states", "program": "our DFT code", "known_error": "In our tests on 61 crystals, our DFT code and VASP agreed within 0.05 eV on a centre and 1 point on a share nine times in ten, but another choice of orbitals often changes a share by 10 to 60% of itself, and typically moves a centre by 0.1 eV, or by 0.3 for an early metal's d and 0.7 for a metal's p."}, "notes": ["Our DFT code projects the states on free atoms' orbitals, made orthogonal by Löwdin's method, and our own script averages over energy, so counts and shares are approximate.", "A shell's centre is the mean energy of the middle 80% of its filled states, over all its element's atoms, and its marks are the means around their 10% and 90% points. Its count includes its share of the bonds, so a formally empty shell has one too.", "Energies are from the valence-band top, and states are counted down to −17 eV. A shell may have gaps between its marks, so its centre is a mean and needn't be a level. Weight in a distant band can pull a mark far out, and the centre too.", "The shares of the highest filled and the lowest empty state are means over any states that are degenerate with them. Those within 0.3 eV can differ, since a flatter band nearby can outweigh that state.", "The rest of the states lies in shells that aren't named, such as most elements' outer s, or in no orbital, as between the atoms. Most metals' empty p shells aren't projected on, so their neighbours' counts and shares take in part of that weight.", "These states are calculated without spin–orbit coupling, which would split Se 4p and Sn 5p."], "caution": "The crystal's structure or ground state is in some doubt; see the notes after the results.", "structure": {"cell": {"a": 9.383, "b": 3.713, "c": 14.115}, "sites": [["Ti", "4c", 0.155, 0.25, 0.048], ["Sn", "4c", 0.0503, 0.25, 0.6663], ["Se", "4c", 0.0157, 0.25, 0.8932], ["Se", "4c", 0.1783, 0.25, 0.4879], ["Se", "4c", 0.2555, 0.25, 0.2164]], "relaxed_in": "r²SCAN+rVV10", "starting_structure": "a calculated one from the Alexandria database"}, "values": {"filled_shells": {"Ti 3d": {"electrons_per_atom": 2.6, "centre_eV": -2.92, "lower_mark_eV": null, "upper_mark_eV": -1.3}, "Sn 5s": {"electrons_per_atom": 1.8, "centre_eV": -5.85, "lower_mark_eV": -9.5, "upper_mark_eV": -1.1}, "Sn 5p": {"electrons_per_atom": 1.8, "centre_eV": null, "lower_mark_eV": null, "upper_mark_eV": -1.3}, "Se 4p": {"electrons_per_atom": 4.5, "centre_eV": -2.96, "lower_mark_eV": -5.2, "upper_mark_eV": -1.2}}, "shares_within_0.3_eV_of_the_valence_band_top_percent": {"Se 4p": 69, "Sn 5s": 11, "Ti 3d": 10, "Sn 5p": 7, "the rest": 2}, "shares_within_0.3_eV_of_the_conduction_band_bottom_percent": {"Ti 3d": 81, "Se 4p": 11, "Sn 5p": 3, "Sn 5s": 1, "the rest": 5}, "shares_of_the_highest_filled_state_percent": {"Se 4p": 65, "Sn 5s": 15, "Ti 3d": 11, "Sn 5p": 7, "the rest": 2}, "shares_of_the_lowest_empty_state_percent": {"Ti 3d": 85, "Se 4p": 9, "Sn 5p": 1, "the rest": 5}}, "ground_state": {"method": "r²SCAN+rVV10", "program": "our DFT code", "energy_above_hull_meV_per_atom": 15, "magnetic_order": "none"}, "notes_on_the_results": {"notes": ["Part of Sn 5p lies far down, among the s bands, which pull its lower mark down to −13.1 eV, and can pull its centre too, which comes out at −4.25 eV, so neither is given as a value.", "Part of Ti 3d lies far down, among the s bands, which pull its lower mark down to −7.1 eV, so that isn't given as a value.", "The remaining notes are on the crystal's structure and ground state.", "The ground state's band edges weren't searched for again with spin–orbit coupling, so its gap with that may be too wide.", "In r²SCAN+rVV10, a gap as narrow as this crystal's is often half the real one, or less."]}, "run_times": {"this_property": ["Our DFT code, r²SCAN+rVV10 single point with density of states (20 atoms, 72 k-points, 360-point k-mesh for the density of states): 64 s on 16 vCPUs (AMD EPYC)."]}}